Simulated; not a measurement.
{"formula": "SnSe", "space_group": "Cmcm", "property": "point defect", "of": {"defect": "Li on Sn's site"}, "method": {"name": "HSE06 supercell at one k-point, with the atoms held where r²SCAN+rVV10 left them after a search in PBEsol, and corrected for its size", "program": "VASP 6.6.1, with our DFT code for the band gap and the permittivities, and pydefect 0.10.1 for the correction", "known_error": "Only two deep acceptors' levels were checked, which were 0.06 and 0.13 eV deeper than measured."}, "notes": ["Charges from +1 to −1 were calculated, in a supercell of 48 atoms whose images lie 11.8 Å apart. There, at one mean-value k-point, away from Γ, VASP relaxed seven defect structures with PBEsol, and then, with r²SCAN+rVV10, the best at each charge that the defect held. A relaxation stops, often at its first step in the second functional, once it is predicted to gain under 4 meV more in the first or 8 meV in the second, and that gain is counted. One that runs out of steps may have up to 50 meV left. The size correction (after Kumagai and Oba) uses a static permittivity taken as 21 to over 200 by axis. In our DFT code's perturbation theory with r²SCAN a polar vibration is imaginary, at 68i cm⁻¹, so the crystal has no static permittivity of its own, and that vibration is taken as real and very soft.", "Only the nearest neighbours are listed, so longer bonds may be left out.", "A shallow level's depth isn't the hybrid's own, since the model takes its mass and permittivity from the study in r²SCAN.", "The remaining notes are on the crystal's structure and ground state.", "A real form can lie above another if it is made at high pressure or temperature. DFT can also misrank two forms, as r²SCAN puts rutile above anatase, and hcp Co above bcc."], "caution": "Some of these results are doubtful; see the notes after them.", "values": {"host_band_gap_eV": 0.48, "stable_charges": [0, -1], "transition_levels": [{"charges": "0/-1", "above_valence_band_eV": 0.0, "below_conduction_band_eV": 0.48, "kind": "shallow acceptor"}]}, "structure": {"cell": {"a": 4.249, "b": 11.787, "c": 4.224}, "sites": [["Sn", "4c", 0, 0.1252, 0.25], ["Se", "4c", 0, 0.3547, 0.25]], "relaxed_in": "r²SCAN+rVV10", "starting_structure": "a calculated one from the Materials Project"}, "ground_state": {"method": "r²SCAN+rVV10", "program": "our DFT code", "energy_above_hull_meV_per_atom": 20, "magnetic_order": "none"}, "notes_on_the_results": {"notes": ["By its imaginary polar vibration the perfect crystal would distort at 0 K, and these numbers are for the undistorted form.", "VASP then ran HSE06 on two of the defect's structures and on the perfect cell, with the atoms held. Those are the states that were stable in r²SCAN or might become so, and the hybrid hasn't tested any other charge. The valence-band top is the perfect cell's highest level, moved by r²SCAN's step from its k-point to the true top, and the gap of 0.5 eV is HSE06's by our DFT code. These values leave out spin–orbit coupling, which narrows the ground state's gap by 0.03 eV.", "As the Fermi level rises through the gap, the defect's charge goes from 0 to −1. (0/−1) is shallow: no deeper state of its hole was found, and a hydrogen-like model with a calculated band mass of 0.13 free-electron masses binds it by under 0.01 eV. No positive state was found to be stable in the gap.", "Counting from the valence-band top, the study from r²SCAN+rVV10's energies, in the same gap, has (0/−1) shallow, under 0.01 eV from the valence-band top by a hydrogen-like model.", "At a charge of −1, it has 3 Se at 2.51 to 2.63 Å, where Sn had 5 Se at 2.70 to 3.01 Å (of which 2 Se are now 3.33 Å away), and lies 0.4 Å off the site.", "In HSE06 some of the charge is in a band at a charge of 0, so that state is left out.", "These further numbers aren't settled. A state at a charge of 0 isn't counted, since some of the charge is in a band. If it is counted, then by HSE06's own states, at 0 and −1, (0/−1) lies 0.23 eV inside the valence band. The energy of so spread a hole depends on the cell. At its one k-point, the perfect crystal's highest filled level lies 0.39 eV below the valence-band top, and the hole gains up to 0.10 eV by exchange with itself.", "The remaining notes are on the crystal's structure and ground state.", "The crystal lies 20 meV per atom above another structure of this formula, one from the Materials Project in space group Pnma.", "In r²SCAN+rVV10, a gap as narrow as this crystal's is often half the real one, or less."]}, "run_times": {"this_property": ["Our DFT code, r²SCAN single point, 2 runs (4 atoms): 4 s (120 k-points) and 7 s (420 k-points) on 4 vCPUs (AMD EPYC).", "Our DFT code, r²SCAN single point with band energies, 4 runs (4 atoms): from 5 s (192 k-points, bands at 4 k-points) to 12 s (216 k-points, bands at 203 k-points) on 4 vCPUs (AMD EPYC), summing to 30 s.", "Our DFT code, HSE06 single point with band energies (4 atoms, 189 k-points, bands at 10 k-points): 87 s on 16 vCPUs (AMD EPYC).", "Our DFT code, r²SCAN DFPT Γ-point phonons, permittivity and Born charges with their ground state (4 atoms, 420 k-points, 990-point k-mesh for the density and further k-points of its own for the field's response): 77 s on 16 vCPUs (AMD EPYC).", "pydefect, finite-size charge corrections, 7 runs: 3 to 4 s each on 4 vCPUs (AMD EPYC), summing to 22 s.", "Its runs, timed or not, include those on the perfect crystal, and the semilocal search for the defect's structures."]}}